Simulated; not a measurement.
{"formula": "WMo2Se2S4", "space_group": "P-6m2", "property": "orbital make-up of the electronic states", "method": {"name": "r²SCAN+rVV10, with Löwdin's projections of the states", "program": "our DFT code", "known_error": "In our tests on 61 crystals, our DFT code and VASP agreed within 0.05 eV on a centre and 1 point on a share nine times in ten, but another choice of orbitals often changes a share by 10 to 60% of itself, and typically moves a centre by 0.1 eV, or by 0.3 for an early metal's d and 0.7 for a metal's p."}, "notes": ["Our DFT code projects the states on free atoms' orbitals, made orthogonal by Löwdin's method, and our own script averages over energy, so counts and shares are approximate.", "A shell's centre is the mean energy of the middle 80% of its filled states, over all its element's atoms, and its marks are the means around their 10% and 90% points. Its count includes its share of the bonds, so a formally empty shell has one too.", "Energies are from the valence-band top, and states are counted down to −17 eV. A shell may have gaps between its marks, so its centre is a mean and needn't be a level. Weight in a distant band can pull a mark far out, and the centre too.", "The shares of the highest filled and the lowest empty state are means over any states that are degenerate with them. Those within 0.3 eV can differ, since a flatter band nearby can outweigh that state.", "The rest of the states lies in shells that aren't named, such as most elements' outer s, or in no orbital, as between the atoms. Most metals' empty p shells aren't projected on, so their neighbours' counts and shares take in part of that weight.", "These states are calculated without spin–orbit coupling, which would split Se 4p and W 5d.", "The remaining notes are on the crystal's structure and ground state.", "With spin–orbit coupling a gap in r²SCAN+rVV10 is usually too narrow, so it needn't be nearer the real one than the gap without."], "caution": "The crystal's structure or ground state is in some doubt; see the notes after the results.", "structure": {"cell": {"a": 3.214, "c": 19.597}, "sites": [["W", "1a", 0, 0, 0], ["Mo", "2h", "1/3", "2/3", 0.327], ["Se", "2h", "1/3", "2/3", 0.0866], ["S", "2g", 0, 0, 0.2483], ["S", "2g", 0, 0, 0.4057]], "relaxed_in": "r²SCAN+rVV10", "starting_structure": "a calculated one from the Alexandria database"}, "values": {"filled_shells": {"W 5d": {"electrons_per_atom": 5.0, "centre_eV": -2.95, "lower_mark_eV": null, "upper_mark_eV": -0.6}, "Mo 4d": {"electrons_per_atom": 5.1, "centre_eV": -3.78, "lower_mark_eV": null, "upper_mark_eV": -1.3}, "Se 4p": {"electrons_per_atom": 4.2, "centre_eV": -3.49, "lower_mark_eV": -6.1, "upper_mark_eV": -1.1}, "S 3p": {"electrons_per_atom": 4.3, "centre_eV": -4.03, "lower_mark_eV": -6.3, "upper_mark_eV": -1.9}}, "shares_within_0.3_eV_of_the_valence_band_top_percent": {"W 5d": 62, "Se 4p": 20, "Mo 4d": 7, "S 3p": 5, "the rest": 5}, "shares_within_0.3_eV_of_the_conduction_band_bottom_percent": {"Mo 4d": 80, "S 3p": 14, "the rest": 6}, "shares_of_the_highest_filled_state_percent": {"W 5d": 78, "Se 4p": 18, "Mo 4d": 1, "the rest": 3}, "shares_of_the_lowest_empty_state_percent": {"Mo 4d": 81, "S 3p": 12, "the rest": 7}}, "ground_state": {"method": "r²SCAN+rVV10", "program": "our DFT code", "energy_above_hull_meV_per_atom": 41, "magnetic_order": "none"}, "notes_on_the_results": {"notes": ["Part of W 5d lies far down, among the s bands, which pull its lower mark down to −8.1 eV, so that isn't given as a value.", "Part of Mo 4d lies far down, among the s bands, which pull its lower mark down to −8.9 eV, so that isn't given as a value.", "The remaining notes are on the crystal's structure and ground state.", "Another structure of this formula, one from the Materials Project in space group P3m1, lies 6 meV per atom below the crystal.", "At its size, the gap in r²SCAN+rVV10 is typically 20 to 40% too narrow, by our tests, and can be under half the real one."]}, "run_times": {"this_property": ["Our DFT code, r²SCAN+rVV10 single point with density of states (9 atoms, 363 k-points, 1,200-point k-mesh for the density of states): 18 s on 16 vCPUs (AMD EPYC)."]}}